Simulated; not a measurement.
{"formula": "Ba3Al2Ge2", "space_group": "Immm", "property": "electric field gradients and quadrupole couplings", "method": {"name": "r²SCAN", "program": "dft", "known_error": "In our tests on 74 crystals, 83 quadrupole couplings of various elements lay typically 10% from the measured ones, and within 25% four times in five, though small ones can be far off."}, "notes": ["The gradients are for atoms at rest. Vzz is the tensor's principal value of largest size. A coupling is the size of eQVzz/h, for the isotope's tabulated quadrupole moment Q (Stone, IAEA, INDC(NDS)-0833, 2021). A site's number counts its element's sites in the structure's order."], "caution": "Some of these results are doubtful; see the notes after them.", "values": {"sites": {"Ba1": {"Vzz_1e21_V_per_m2": 5.71, "asymmetry": 0.53, "isotope": "137Ba", "quadrupole_coupling_size_MHz": 32.6, "highest_NQR_line_MHz": 17.1}, "Ba2": {"Vzz_1e21_V_per_m2": -2.06, "asymmetry": 0.48, "isotope": "137Ba", "quadrupole_coupling_size_MHz": 11.7, "highest_NQR_line_MHz": 6.1}, "Al": {"Vzz_1e21_V_per_m2": -1.09, "asymmetry": 0.39, "Vzz_axis": "along c (towards a neighbouring Al)", "isotope": "27Al", "quadrupole_coupling_size_MHz": 3.86, "highest_NQR_line_MHz": 1.13}, "Ge": {"Vzz_1e21_V_per_m2": 2.2, "asymmetry": 0.81, "isotope": "73Ge", "quadrupole_coupling_size_MHz": 10.4, "highest_NQR_line_MHz": 1.64}}}, "structure": {"cell": {"a": 4.349, "b": 5.166, "c": 20.011}, "sites": [["Ba", "2a", 0, 0, 0], ["Ba", "4j", 0.5, 0, 0.1839], ["Al", "4i", 0, 0, 0.4353], ["Ge", "4j", 0.5, 0, 0.3651]], "relaxed_in": "r²SCAN", "starting_structure": "a calculated one from the Materials Project"}, "ground_state": {"method": "r²SCAN", "program": "dft", "energy_above_hull_meV_per_atom": 0, "magnetic_order": "none"}, "notes_on_the_results": {"notes": ["By Löwdin's projections, Al's p orbital along the axis of Vzz holds 0.74 electrons, and the two across it 0.71 each on average. These counts move charge from anions to cations, so they compare only between sites with like neighbours, and to about 0.03 electron. So small an imbalance says little about the gradient.", "At Ba1, Ba2 and Ge, a coarser mesh of k-points may change the gradient by up to a quarter, or by 0.04 × 10²¹ V/m² where it is small.", "Where the asymmetry is near 1, Vzz's sign and axis say little."]}, "run_times": {"this_property": ["r²SCAN single point with electric field gradients, 2 runs (7 atoms): 11 s (1,920 k-points) and 12 s (1,125 k-points) on 16 vCPUs.", "r²SCAN single point (7 atoms, 480 k-points): 14 s on 4 vCPUs (AMD EPYC).", "Together these used 7.1 vCPU-minutes."]}}